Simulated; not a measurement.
{"formula": "K2CaP2O6", "space_group": "C2/m", "property": "effective masses", "method": {"name": "r²SCAN without spin–orbit coupling or phonons, as the bare bands' conductivity masses, averaged over each edge's carriers at 300 K", "program": "The DFT code and BoltzTraP2 26.3.1", "known_error": "In our tests against HSE06 with spin–orbit coupling, r²SCAN's mean masses were 8% off for the electrons of 12 semiconductors and 13% off for the holes of nine, which were mostly too light."}, "notes": ["A carrier's mass is the harmonic mean over directions.", "The distance to the next band is the least at one k-point, among the states within 0.1 eV of the edge.", "Coordinates of k are in the reciprocal axes of the conventional cell.", "The remaining notes are on the crystal's structure and ground state.", "The gap in r²SCAN is typically 20 to 30% too narrow, by our tests."], "values": {"electron_mass_mₑ": 0.72, "electron_masses_by_direction_mₑ": {"at 13° from the normal to the bc plane": 0.59, "along b": 0.67, "at 13° from c": 1.0}, "electron_density_of_states_mass_mₑ": 0.73, "effective_density_of_conduction_states_at_300_K_per_cm3": 1.6e+19, "conduction_bottom_at": "Γ", "distance_to_the_next_conduction_band_eV": 0.74, "hole_mass_mₑ": 1.5, "hole_masses_by_direction_mₑ": {"at 11° from c": 0.77, "along b": 2.4, "at 11° from the normal to the bc plane": 3.4}, "hole_density_of_states_mass_mₑ": 1.7, "effective_density_of_valence_states_at_300_K_per_cm3": 5.7e+19, "valence_top_at": "zone-boundary point k = (0, 0, 0.5)", "distance_to_the_next_valence_band_eV": 0.58}, "structure": {"cell": {"a": 10.001, "b": 5.751, "c": 6.708, "beta": 122.58}, "sites": [["K", "4i", 0.2147, 0, 0.6943], ["Ca", "2a", 0, 0, 0], ["P", "4i", 0.4555, 0, 0.3116], ["O", "4i", 0.2742, 0, 0.1772], ["O", "8j", 0.0213, 0.2786, 0.2673]], "relaxed_in": "r²SCAN", "starting_structure": "a calculated one from the Alexandria database"}, "ground_state": {"method": "r²SCAN", "program": "dft", "energy_above_hull_meV_per_atom": 0, "magnetic_order": "none"}, "run_times": {"this_property": ["r²SCAN single point with band energies (11 atoms, 60 k-points, bands at 88 k-points): 12 s on 4 vCPUs (AMD EPYC).", "r²SCAN single point with band energies, 4 runs (11 atoms, 60 k-points): from 6 s (bands at 320 k-points) to 18 s (bands at 257 k-points) on 16 vCPUs, summing to 46 s.", "BoltzTraP2, band interpolation and Boltzmann transport (11 atoms, 2 bands, 577 irreducible k-points): 6 s on 4 vCPUs (Intel Xeon).", "Together these used 13 vCPU-minutes."]}}